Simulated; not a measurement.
{"formula": "MgHg2S3", "space_group": "Cmc2_1", "property": "refractive index and optical absorption", "method": {"name": "r²SCAN+rVV10 by independent particles, moved to HSE06's gap, without excitons, local fields, phonons or spin–orbit coupling", "program": "dft", "known_error": "In our tests on 54 crystals with direct gaps over 1.2 eV, it missed the refractive index measured below the gap by 3% on average, while Abbe numbers were about a quarter too high, and absorption near the edge was often only half the measured."}, "notes": ["If p, d or f levels of Hg form a band edge, spin–orbit coupling mixes them, which can shrink the spread between polarisations.", "The onsets share the error of HSE06's gap. In our tests on 150 semiconductors to which it gave 1 to 4 eV, HSE06 missed the measured gap by 0.3 eV on average, and was up to about 1 eV too narrow in ionic ones.", "The remaining notes are on the crystal's structure and ground state.", "Without spin–orbit coupling, a narrow gap in r²SCAN+rVV10 of a compound of Sb, Te, Hg or Tl can be too wide as well as too narrow."], "structure": {"cell": {"a": 12.297, "b": 7.113, "c": 6.719}, "sites": [["Mg", "4a", 0, 0.1656, 0], ["Hg", "8b", 0.1652, 0.3282, 0.4989], ["S", "4a", 0, 0.1514, 0.3625], ["S", "8b", 0.1608, 0.3306, 0.8799]], "relaxed_in": "r²SCAN+rVV10", "starting_structure": "a calculated one from the Alexandria database"}, "values": {"refractive_index_at_long_wavelengths": 2.45, "electronic_permittivity": 6.02, "refractive_index_at_589_nm": 2.72, "refractive_index_at_589_nm_by_polarisation": {"along a": 2.69, "along b": 2.71, "along c": 2.76}, "birefringence_at_long_wavelengths": 0.01, "birefringence_at_589_nm": 0.067, "abbe_number": null, "onset_of_direct_absorption_at_1_per_μm_eV": 1.78, "onset_above_band_gap_eV": 0.03, "onset_of_direct_absorption_at_10_per_μm_eV": 2.91, "direct_absorption_at_589_nm_per_μm": 5.1, "efficiency_of_an_ideal_solar_cell_0.5_μm_thick_by_direct_absorption_percent": 26.6}, "ground_state": {"method": "r²SCAN+rVV10", "program": "dft", "energy_above_hull_meV_per_atom": 53, "magnetic_order": "none"}, "notes_on_the_results": {"notes": ["Every transition is moved up by 0.62 eV, which makes the least direct gap 1.75 eV, as in HSE06. That is also its band gap.", "The transition across r²SCAN+rVV10's least direct gap, at Γ, is allowed: its Kane energy 2|p|²/m is 4.35 eV, as a mean over polarisations (6.5 along a, 6.6 along b and 0.00 along c). That is summed over the 2 transitions within about 0.03 eV of the lowest. Another strong transition lies only 0.09 eV higher, and isn't counted.", "Some polarisation reaches 1 per μm at 1.77 eV, and at 1.85 eV all of them do, a spread of 0.08 eV. By axis, it is first reached at 1.77 eV along a, 1.77 eV along b and 1.85 eV along c.", "Up to 9 eV, the mean ε₂, smoothed, has peaks of 6.8 at 4.7 eV, 8.0 at 7.2 eV and 7.3 at 8.8 eV.", "Light of 589 nm lies above the direct gap, so the index there is the real part of a complex one, which we haven't tested and which can change fast with the wavelength. The mean index doesn't rise from 656 nm to 486, where it is 2.77 and 2.69, so it has no Abbe number.", "Sunlight (AM1.5G) offers 21.0 mA/cm² above the band gap of 1.75 eV, of which a film 500 nm thick on a mirror, with no reflection at its front, absorbs 19.9. With only the radiative loss of a perfect absorber with that gap, a film's efficiency would be 26.6%."]}, "run_times": {"this_property": ["HSE06 single point (12 atoms, 64 k-points): 25 s on 16 vCPUs (AMD EPYC).", "r²SCAN+rVV10 single point with independent-particle optics, 2 runs (12 atoms, 72 k-points): 35 s (1 k-point for the optics, 19 empty bands) and 7.1 min (55 empty bands) on 4 vCPUs (AMD EPYC).", "Together these used 37 vCPU-minutes."]}}